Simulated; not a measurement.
{"title": "First ligand exchange, on 4H-SiC(0001), with one OH on each top Si atom: HfCl₄ binds at O–H and loses Cl as HCl", "sort": "first ligand exchange", "process": "Steps of this sort occur in a precursor's half-cycle of atomic layer deposition. These molecules and this surface are one of many combinations that were calculated for comparison, and need not be a working process.", "equation": "O–H* + HfCl₄ → O–HfCl₃* + HCl", "notation": "A star marks what is bound to the surface.", "surface": "4H-SiC(0001), with one OH on each top Si atom", "molecules": ["HfCl₄, hafnium tetrachloride", "HCl, hydrogen chloride"], "series": [{"series": "on several surfaces: HfCl₄ binds at X–H and loses Cl as HCl", "what_changes": "the surface", "here": "4H-SiC(0001), with one OH on each top Si atom"}, {"series": "on 4H-SiC(0001), with one OH on each top Si atom: MCl₄ binds at O–H and loses Cl as HCl", "what_changes": "the central atom M", "here": "Hf"}, {"series": "on 4H-SiC(0001), with one OH on each top Si atom: HfL₄ binds at O–H and loses L as HL", "what_changes": "the ligand L", "here": "Cl"}], "method": {"slab": "The slab was cut from the bulk crystal, with 4 bilayers and an H-capped back. The lowest bilayer and its H are held. The best arrangements from annealing with the learned potential PET-MAD-S were at most 0.01 eV lower in DFT. The cell has r²SCAN+rVV10's own lattice constants. The full, ordered layer is an idealised ending. It ends on a hexagonally stacked bilayer, which is one of this polytype's two sorts of terrace. For this record DFT relaxed all but the 36 held atoms of the slab's 132 (Si₄₈C₄₈H₂₄O₁₂), in a periodic cell of 10.65 by 10.65 Å at 120° (0.98 nm²) that is 30 Å high.", "dft": "Plane-wave PAW DFT in our DFT code, with a cutoff of 540 eV (around which the plane waves fade out), the Γ point alone, Gaussian smearing of 0.01 eV and a dipole correction. Each gas is one molecule in a box, at the same cutoff. Structures were converged on r²SCAN+rVV10's own forces, to 0.03 eV/Å unless a doubt says otherwise, by our optimiser, in which a learned potential only chooses the next point. Each energy is then a single point with a search for lower electronic states, magnetic ones included. The values in HSE06-D3(BJ), rev-vdW-DF2, RPBE and ωB97M-V are such single points on r²SCAN+rVV10's structures, and not those methods' own minima or saddles. RPBE has no dispersion term, so can put a state that dispersion binds, as it does a large adsorbed molecule, far too high.", "search": "Paths were searched with the potential PET-MAD (PET-MAD-S 1.6, learned from r²SCAN without spin), with D3(BJ) added. From 12 choices of reacting atoms it relaxed 252 poses with the bonds half made, tried to climb from 34 of them to saddles, and drove the bonds from 20 other starts, and found 27 paths, repeats included. The choices were of these sorts: at an OH bonded to one Si, with that group's own hydrogen; at an OH bonded to one Si, with the proton of a neighbour, an OH bonded to one Si; at an OH bonded to one Si, with that group's own hydrogen, from a start that also touches an OH bonded to one Si. A second learned potential made 175 further searches for saddles and relaxed 200 poses of the adsorbed gas. 9 of the lowest paths were then tried in DFT. The record gives one that runs downhill from the gas if there is one, and otherwise the lowest, preferring those without side reactions. Each saddle has a negative curvature in DFT, and was followed down on both sides. A lower path, or another reaction altogether, may exist. Any barrier between the gas and the path's start wasn't searched for in DFT.", "zero_point_terms": "They are harmonic, from the vibrations of 8 atoms at and around the reacting bonds, with all the others held. Each is for r²SCAN+rVV10's own states, and needn't suit a method whose value is between others.", "warnings": "The optimiser's points go through the program's interface for dynamics, which can warn of a trajectory's energy whenever the search jumps to an unrelated structure. A real change of electronic state at a given structure shows against its single point, and is then listed as a doubt."}, "known_errors": ["This sort of step missed our check against measurements. Against 4 measured apparent activation energies, of silanes with silica's OH and of water with Al–CH₃, with zero-point terms added, r²SCAN+rVV10 was off by 0.27 eV on average (31% of their mean size), and too low in 2. On the same structures the error was 0.26 eV (30%) in HSE06-D3(BJ), 0.28 eV (33%) in rev-vdW-DF2, 0.48 eV (56%) in RPBE. Of 5 differences over 0.3 eV between those cases, r²SCAN+rVV10 had the right sign in 3, and was off by 0.45 eV (55%) on average. One reference was measured in supercritical CO₂, and one is our slope through two measured rates. No barrier of a metal precursor, or on a nitride, was checked. As a rough test of energies, one molecule's ligand exchanges in r²SCAN+rVV10 released this share of a whole cycle's measured heat, which includes the film's condensation: 72% for Al₂O₃.", "In 97 random steps of this kind, searched with one potential, a second search with twice the tries found a path more than 0.1 eV lower, or one with no barrier, in 16, where barriers averaged 0.9 eV. Three slower ones hadn't ended, and neither search can find a mechanism that wasn't among its routes.", "On our structures, mostly of non-metals, VASP's single points repeated 133 of r²SCAN+rVV10's barriers to 0.008 eV on average (1% of their mean size), and 159 reaction energies to 0.012 eV (1%). A finer k-mesh moved such values by under 0.01 eV on average (under 1%), and by 0.17 eV at most.", "Energies are electronic ones, extrapolated to no smearing, with no zero-point, thermal or entropy terms and no spin–orbit coupling. They hold for this slab and coverage, and the slab's size wasn't varied for this case."], "reacting_bonds": {"site_and_mechanism": "at an OH bonded to one Si, with that group's own hydrogen", "bonds_to_form": ["H114–Cl134", "Hf133–O113"], "bonds_to_break": ["O113–H114"], "bonds_free_to_break_or_stay": ["Hf133–Cl134"]}, "outcome": "One saddle was found on the path. The path's largest rise is from the path's end to the products apart.", "values": [{"quantity": "barrier", "definition": "The energy of the saddle less that of the adsorbed complex. The path itself starts 0.12 eV above the latter, and no barrier between those two was calculated.", "eV": {"r²SCAN+rVV10": 0.29, "HSE06-D3(BJ)": 0.33, "rev-vdW-DF2": 0.25, "RPBE": 0.27, "ωB97M-V": 0.42}, "agreement": "The slab's 4 methods with dispersion span 0.17 eV, or 59% of r²SCAN+rVV10's value.", "zero_point_term_to_add_eV": {"r²SCAN+rVV10": -0.09}}, {"quantity": "saddle's energy from the gas", "definition": "The energy of the saddle less that of the reactants apart. It's negative where the saddle lies below the gas's level.", "eV": {"r²SCAN+rVV10": -0.84, "HSE06-D3(BJ)": -0.94, "rev-vdW-DF2": -0.59, "RPBE": 1.03, "ωB97M-V": -0.86}, "agreement": "The slab's 4 methods with dispersion agree on the sign, and span 0.35 eV, or 42% of r²SCAN+rVV10's value. RPBE, without dispersion, has the opposite sign to r²SCAN+rVV10.", "zero_point_term_to_add_eV": {"r²SCAN+rVV10": -0.07}}, {"quantity": "reverse barrier", "definition": "The energy of the saddle less that of the path's end.", "eV": {"r²SCAN+rVV10": 0.59, "HSE06-D3(BJ)": 0.64, "rev-vdW-DF2": 0.61, "RPBE": 0.85, "ωB97M-V": 0.72}, "agreement": "The slab's 4 methods with dispersion span 0.13 eV, or 22% of r²SCAN+rVV10's value.", "zero_point_term_to_add_eV": {"r²SCAN+rVV10": 0.01}}, {"quantity": "largest rise", "definition": "Each method's own largest rise from one state to a later one, between the reactants and the products, among the states that it calculated. In r²SCAN+rVV10 it's from the path's end to the products apart.", "eV": {"r²SCAN+rVV10": 0.39, "HSE06-D3(BJ)": 0.39, "rev-vdW-DF2": 0.35, "RPBE": 1.03, "ωB97M-V": 0.42}, "agreement": "The slab's 4 methods with dispersion span 0.07 eV, or 18% of r²SCAN+rVV10's value.", "zero_point_term_to_add_eV": {"r²SCAN+rVV10": -0.04}}, {"quantity": "adsorption energy", "definition": "The energy of the adsorbed complex less that of the reactants apart. It's negative where the gas binds, before it reacts. Only places near the reacting sites were searched.", "eV": {"r²SCAN+rVV10": -1.13, "HSE06-D3(BJ)": -1.27, "rev-vdW-DF2": -0.84, "RPBE": 0.76, "ωB97M-V": -1.27}, "agreement": "The slab's 4 methods with dispersion agree on the sign, and span 0.43 eV, or 38% of r²SCAN+rVV10's value. RPBE, without dispersion, has the opposite sign to r²SCAN+rVV10.", "zero_point_term_to_add_eV": {"r²SCAN+rVV10": 0.03}}, {"quantity": "reaction energy", "definition": "The energy of the products apart less that of the reactants apart. It's negative where the step releases energy. The surface after was relaxed from this path's end, and may not be in its lowest form.", "eV": {"r²SCAN+rVV10": -1.04, "HSE06-D3(BJ)": -1.19, "rev-vdW-DF2": -0.84, "RPBE": 0.18, "ωB97M-V": -1.21}, "agreement": "The slab's 4 methods with dispersion agree on the sign, and span 0.37 eV, or 36% of r²SCAN+rVV10's value. RPBE, without dispersion, has the opposite sign to r²SCAN+rVV10.", "zero_point_term_to_add_eV": {"r²SCAN+rVV10": -0.12}}, {"quantity": "reaction energy before anything leaves", "definition": "The energy of the path's end less that of the reactants apart.", "eV": {"r²SCAN+rVV10": -1.43, "HSE06-D3(BJ)": -1.58, "rev-vdW-DF2": -1.19, "RPBE": 0.18, "ωB97M-V": -1.58}, "agreement": "The slab's 4 methods with dispersion agree on the sign, and span 0.39 eV, or 27% of r²SCAN+rVV10's value. RPBE, without dispersion, has the opposite sign to r²SCAN+rVV10.", "zero_point_term_to_add_eV": {"r²SCAN+rVV10": -0.08}}, {"quantity": "desorption energy of what leaves", "definition": "The energy of the products apart less that of the path's end. It includes the surface's relaxation afterwards, and no barrier to it was searched for.", "eV": {"r²SCAN+rVV10": 0.39, "HSE06-D3(BJ)": 0.39, "rev-vdW-DF2": 0.35, "RPBE": 0.0, "ωB97M-V": 0.37}, "agreement": "The slab's 4 methods with dispersion agree on the sign, and span 0.04 eV, or 10% of r²SCAN+rVV10's value.", "zero_point_term_to_add_eV": {"r²SCAN+rVV10": -0.04}}], "rate_constants": {"about": "log₁₀ of rates in s⁻¹ over one saddle at one site, by harmonic transition-state theory. Each takes its method's energies, and r²SCAN+rVV10's quantum vibrations of the atoms that the zero-point terms cover, with those under 50 cm⁻¹ raised to that. The spread is that of the methods with dispersion. It isn't the whole error, since tunnelling, other paths, anharmonic motion and the other atoms' entropy are left out. None is given where a barrier is too low for the theory, or from a molecule that the method binds by under 3kT. They haven't been checked against measurements, and aren't rates of growth or etching.", "tables": [{"of": "From the gas over the saddle. It's for a free site and an ideal gas at 1 Torr, and holds while adsorbed molecules mostly desorb again. None is given where they would mostly fill the site.", "rates": [{"celsius": 400, "log10_per_second": {"r²SCAN+rVV10": null, "HSE06-D3(BJ)": null, "rev-vdW-DF2": 4.0, "RPBE": -8.1, "ωB97M-V": null}}]}, {"of": "From the adsorbed complex over the saddle. The molecule can desorb instead, so this doesn't rank gases by how readily they react.", "rates": [{"celsius": 100, "log10_per_second": {"r²SCAN+rVV10": 9.8, "HSE06-D3(BJ)": 9.3, "rev-vdW-DF2": 10.4, "RPBE": null, "ωB97M-V": 8.1}, "spread_in_decades": 2.3}, {"celsius": 200, "log10_per_second": {"r²SCAN+rVV10": 10.4, "HSE06-D3(BJ)": 9.9, "rev-vdW-DF2": 10.8, "RPBE": null, "ωB97M-V": 9.0}, "spread_in_decades": 1.8}, {"celsius": 300, "log10_per_second": {"r²SCAN+rVV10": 10.8, "HSE06-D3(BJ)": 10.4, "rev-vdW-DF2": 11.1, "RPBE": null, "ωB97M-V": 9.6}, "spread_in_decades": 1.5}, {"celsius": 400, "log10_per_second": {"r²SCAN+rVV10": 11.0, "HSE06-D3(BJ)": 10.7, "rev-vdW-DF2": 11.3, "RPBE": null, "ωB97M-V": 10.1}, "spread_in_decades": 1.2}]}, {"of": "Backwards from the path's end over the saddle. The molecule can desorb instead, so this doesn't rank gases by how readily they react.", "rates": [{"celsius": 100, "log10_per_second": {"r²SCAN+rVV10": 3.2, "HSE06-D3(BJ)": 2.5, "rev-vdW-DF2": 3.0, "RPBE": null, "ωB97M-V": 1.4}, "spread_in_decades": 1.8}, {"celsius": 200, "log10_per_second": {"r²SCAN+rVV10": 4.8, "HSE06-D3(BJ)": 4.3, "rev-vdW-DF2": 4.7, "RPBE": null, "ωB97M-V": 3.4}, "spread_in_decades": 1.4}, {"celsius": 300, "log10_per_second": {"r²SCAN+rVV10": 5.9, "HSE06-D3(BJ)": 5.4, "rev-vdW-DF2": 5.8, "RPBE": null, "ωB97M-V": 4.7}, "spread_in_decades": 1.2}, {"celsius": 400, "log10_per_second": {"r²SCAN+rVV10": 6.6, "HSE06-D3(BJ)": 6.2, "rev-vdW-DF2": 6.5, "RPBE": null, "ωB97M-V": 5.6}, "spread_in_decades": 1.0}]}]}, "notes": ["A separate search over sites and conformers found no product of this equation alone that lies more than 0.05 eV below this path's."], "states": {"about": "All of these are r²SCAN+rVV10's, unless a key names another method. An atom's number is its place in the cell, and a bonded neighbour is any atom within about 1.3 times the sum of the covalent radii, which at a saddle can be a mere contact. Energies count from the surface before the step, with any arriving gas far away. An imaginary wavenumber is from DFT's curvature along a direction that the optimiser's model gave, so its size is a lower limit. Stiff vibrations are the harmonic ones above 1300 cm⁻¹, of the atoms around the reacting bonds alone. A slab's gap and edges are those of the whole thin slab at its k-points, surface states and underside included, so they aren't the material's own. Where a molecule has no bound empty level, its LUMO is a state of its box. The dipole is the whole cell's, and is positive where its positive end is on top.", "in_order": [{"state": "the surface before the step", "is": "a minimum", "lengths_Å": {"O113–H114": 0.97}, "stiff_vibrations_per_cm": [3681], "bonded_neighbours_Å": {"O113": "H114 0.97, Si87 1.65", "H114": "O113 0.97"}, "bader_charges_e": {"O113": -1.46, "H114": 0.63}, "gap_eV": {"r²SCAN+rVV10": 2.78, "HSE06-D3(BJ)": 3.37}, "band_edges_from_the_vacuum_eV": {"r²SCAN+rVV10": {"highest_filled": -5.78, "lowest_empty": -3.0}, "HSE06-D3(BJ)": {"highest_filled": -6.28, "lowest_empty": -2.91}}, "dipole_e_Å": -0.86}, {"state": "the arriving gas", "is": "a molecule of HfCl₄", "lengths_Å": {"Hf133–Cl134": 2.3}, "bonded_neighbours_Å": {"Hf133": "Cl135 2.30, Cl134 2.30, Cl136 2.30, Cl137 2.30", "Cl134": "Hf133 2.30"}, "bader_charges_e": {"Hf133": 2.39, "Cl134": -0.6}, "homo_lumo_gap_eV": {"r²SCAN+rVV10": 5.88, "HSE06-D3(BJ)": 6.82}}, {"state": "the adsorbed complex", "is": "a minimum off the path, the lowest that was found with the gas whole, which may lie at another site", "energy_eV": -1.13, "lengths_Å": {"Hf133–Cl134": 2.41, "Hf133–O113": 2.23, "Hf133–O129": 2.37}, "stiff_vibrations_per_cm": [3451], "bonded_neighbours_Å": {"O113": "H114 0.98, Si87 1.70, Hf133 2.23", "O129": "H130 0.98, Si95 1.68, Hf133 2.37", "Hf133": "O113 2.23, O129 2.37, O123 2.37, Cl136 2.41, Cl134 2.41, Cl137 2.47, Cl135 2.47", "Cl134": "Hf133 2.41"}, "bader_charges_e": {"O113": -1.48, "O129": -1.48, "Hf133": 2.57, "Cl134": -0.64, "sum over the atoms from the gas": -0.02}, "gap_eV": {"r²SCAN+rVV10": 2.77, "HSE06-D3(BJ)": 3.37}, "dipole_e_Å": -1.87, "other_bonds_since_the_reactants": "O123–Hf133 and O129–Hf133 formed"}, {"state": "the path's start", "is": "a minimum", "energy_eV": -1.01, "lengths_Å": {"H114–Cl134": 2.24, "Hf133–O113": 2.26, "O113–H114": 0.99, "Hf133–Cl134": 2.43}, "other_bonds_since_the_reactants": "O123–Hf133 and O129–Hf133 formed"}, {"state": "the saddle", "is": "a saddle", "energy_eV": -0.84, "lengths_Å": {"H114–Cl134": 1.67, "Hf133–O113": 2.15, "O113–H114": 1.11, "Hf133–Cl134": 3.18}, "angles_deg": {"O113–H114–Cl134": 157, "Hf133–Cl134–H114": 50, "H114–O113–Hf133": 93, "Cl134–Hf133–O113": 58}, "imaginary_wavenumber_per_cm": 52, "stiff_vibrations_per_cm": [1617], "bonded_neighbours_Å": {"O113": "H114 1.11, Si87 1.68, Hf133 2.15", "H114": "O113 1.11, Cl134 1.67", "Hf133": "O113 2.15, O123 2.30, O129 2.34, Cl135 2.32, Cl137 2.37, Cl136 2.41", "Cl134": "H114 1.67"}, "bader_charges_e": {"O113": -1.48, "H114": 0.58, "Hf133": 2.58, "Cl134": -0.65}, "gap_eV": {"r²SCAN+rVV10": 2.78, "HSE06-D3(BJ)": 3.37}, "dipole_e_Å": -1.74, "other_bonds_since_the_reactants": "O123–Hf133 and O129–Hf133 formed"}, {"state": "the path's end", "is": "a minimum", "energy_eV": -1.43, "lengths_Å": {"H114–Cl134": 1.3, "Hf133–O113": 1.97, "O113–H114": 3.36, "Hf133–Cl134": 4.48}, "stiff_vibrations_per_cm": [2742], "bonded_neighbours_Å": {"O113": "Si87 1.63, Hf133 1.97", "H114": "Cl134 1.30", "Hf133": "O113 1.97, O123 2.28, O129 2.32, Cl135 2.36, Cl137 2.37, Cl136 2.44", "Cl134": "H114 1.30"}, "bader_charges_e": {"O113": -1.49, "H114": 0.34, "Hf133": 2.6, "Cl134": -0.34}, "gap_eV": {"r²SCAN+rVV10": 2.78, "HSE06-D3(BJ)": 3.37}, "dipole_e_Å": -1.56, "other_bonds_since_the_reactants": "O123–Hf133 and O129–Hf133 formed"}, {"state": "the surface after the step", "is": "a minimum", "lengths_Å": {"Hf133–O113": 1.97}, "bonded_neighbours_Å": {"O113": "Si87 1.62, Hf133 1.97", "Hf133": "O113 1.97, O123 2.28, O129 2.35, Cl135 2.33, Cl137 2.38, Cl136 2.45"}, "bader_charges_e": {"O113": -1.5, "Hf133": 2.6}, "gap_eV": {"r²SCAN+rVV10": 2.78, "HSE06-D3(BJ)": 3.37}, "band_edges_from_the_vacuum_eV": {"r²SCAN+rVV10": {"highest_filled": -7.1, "lowest_empty": -4.32}, "HSE06-D3(BJ)": {"highest_filled": -7.62, "lowest_empty": -4.25}}, "dipole_e_Å": -1.58, "other_bonds_since_the_reactants": "O123–Hf133 and O129–Hf133 formed"}, {"state": "the leaving gas", "is": "a molecule of HCl", "lengths_Å": {"H114–Cl134": 1.28}, "stiff_vibrations_per_cm": [2970], "bonded_neighbours_Å": {"H114": "Cl134 1.28", "Cl134": "H114 1.28"}, "bader_charges_e": {"H114": 0.29, "Cl134": -0.29}, "homo_lumo_gap_eV": {"r²SCAN+rVV10": 7.77, "HSE06-D3(BJ)": 8.29}}]}, "structures": {"about": "Positions in Å of the reacting groups and the atoms that hold them, with the vacuum along +z. The slab is periodic in its plane, so two bonded atoms may be printed a cell apart. The minima and saddles are r²SCAN+rVV10's.", "the path's start": "Si87 -5.34 9.22 15.22; O113 -5.44 9.15 16.91; H114 -5.40 10.01 17.38; O123 -7.84 7.66 16.90; O129 -5.40 6.36 16.90; Hf133 -6.30 7.90 18.58; Cl134 -5.59 9.99 19.61; Cl135 -8.43 8.60 19.52; Cl136 -6.98 5.71 19.40; Cl137 -4.08 7.18 19.37", "the saddle": "Si87 -5.34 9.22 15.26; O113 -5.44 9.04 16.92; H114 -4.99 9.77 17.64; O123 -7.87 7.62 16.93; O129 -5.41 6.23 16.91; Hf133 -6.19 7.77 18.48; Cl134 -4.35 10.30 19.09; Cl135 -7.51 9.20 19.75; Cl136 -7.38 5.87 19.36; Cl137 -4.21 7.00 19.53", "the path's end": "Si87 -5.33 9.21 15.29; O113 -5.39 9.01 16.91; H114 -5.09 10.92 19.65; O123 -7.90 7.65 16.91; O129 -5.39 6.21 16.91; Hf133 -6.14 7.89 18.34; Cl134 -3.95 11.54 19.74; Cl135 -7.04 9.57 19.72; Cl136 -7.32 6.02 19.38; Cl137 -4.09 7.54 19.49"}, "run_times": ["search for the step's paths with the learned potential PET-MAD and D3(BJ) (137 atoms): 4,975 s on 16 vCPUs (Intel Xeon).", "first guesses at the step's saddles with the learned potential PET-MAD and D3(BJ) (137 atoms): 507 s on 16 vCPUs (AMD EPYC).", "searches for saddles and their ends with a learned potential, and not DFT, 3 runs (137 atoms): 21 to 622 s each on one shared H100.", "turning groups about their bonds, with no energies: 3 s on 4 vCPUs (AMD EPYC).", "relaxations with a learned potential, and not DFT, 2 runs (135 to 137 atoms): 19 to 60 s each on one shared H100.", "checks of the proposed structures with the learned potential PET-MAD and D3(BJ), 2 runs (137 atoms): 18 to 2,762 s each on 8 vCPUs (AMD EPYC, Intel Xeon).", "r²SCAN+rVV10 relaxation in our DFT code, with the learned potential PET-MAD choosing the steps, 10 runs (132 to 137 atoms): 43 to 70 s each on 16 vCPUs (AMD EPYC, Intel Xeon).", "r²SCAN+rVV10 single point in our DFT code, with a search for lower electronic states, 13 runs (132 to 137 atoms): 72 to 140 s each on 16 vCPUs (AMD EPYC, Intel Xeon).", "r²SCAN+rVV10 relaxation of a molecule in our DFT code, with the learned potential PET-MAD choosing the steps, 2 runs (2 to 5 atoms): 14 to 17 s each on 8 vCPUs (AMD EPYC).", "r²SCAN+rVV10 single point of a molecule in our DFT code, with a search for lower electronic states, 2 runs (2 to 5 atoms): 13 to 31 s each on 8 vCPUs (AMD EPYC).", "r²SCAN+rVV10 search for saddles and their ends in our DFT code, with the learned potential PET-MAD choosing the steps (137 atoms): 1,320 s on 16 vCPUs (AMD EPYC).", "search for the lowest product with the learned potential PET-MAD and D3(BJ) (137 atoms): 836 s on 16 vCPUs (AMD EPYC).", "rev-vdW-DF2 single point of a molecule in our DFT code, with a search for lower electronic states, 2 runs (2 to 5 atoms): 11 to 22 s each on 8 vCPUs (AMD EPYC).", "RPBE single point of a molecule in our DFT code, with a search for lower electronic states, 2 runs (2 to 5 atoms): 5 to 8 s each on 8 vCPUs (AMD EPYC).", "HSE06-D3(BJ) single point of a molecule in our DFT code, with a search for lower electronic states, 2 runs (2 to 5 atoms): 10 to 24 s each on 8 vCPUs (AMD EPYC).", "ωB97M-V single point of a molecule in our DFT code, with a search for lower electronic states, 2 runs (2 to 5 atoms): 25 to 49 s each on 8 vCPUs (AMD EPYC).", "rev-vdW-DF2 single point in our DFT code, with a search for lower electronic states (132 atoms): 56 s on 16 vCPUs (Intel Xeon).", "RPBE single point in our DFT code, with a search for lower electronic states (132 atoms): 29 s on 16 vCPUs (AMD EPYC).", "HSE06-D3(BJ) single point in our DFT code, with a search for lower electronic states (132 atoms): 14 s on one H200.", "ωB97M-V single point in our DFT code, with a search for lower electronic states (132 atoms): 25 s on one H200.", "rev-vdW-DF2 single points on 4 structures in our DFT code, with a search for lower electronic states (137 atoms): 293 s on 16 vCPUs (AMD EPYC).", "RPBE single points on 4 structures in our DFT code, with a search for lower electronic states (137 atoms): 144 s on 16 vCPUs (AMD EPYC).", "HSE06-D3(BJ) single points on 4 structures in our DFT code, with a search for lower electronic states (137 atoms): 57 s on one H200.", "ωB97M-V single points on 4 structures in our DFT code, with a search for lower electronic states (137 atoms): 86 s on one H200.", "r²SCAN+rVV10 force constants by finite differences in our DFT code, 5 runs (132 to 137 atoms): 212 to 535 s each on 16 vCPUs (AMD EPYC, Intel Xeon).", "r²SCAN+rVV10 force constants by finite differences in our DFT code, 2 runs (2 to 5 atoms): 22 to 82 s each on 8 vCPUs (AMD EPYC)."]}